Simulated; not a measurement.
{"formula": "Ba11Sr3", "space_group": "Immm", "property": "plasma frequency and Fermi velocity", "method": {"name": "r²SCAN", "program": "The DFT code and BoltzTraP2 26.3.1", "known_error": "In our tests on 28 metals, its plasma frequencies missed the measured ones by 13% in the median and were mostly too high, most of all in the magnets Fe and FeSn, at 1.7 and 2.6 times the measured."}, "notes": ["BoltzTraP2 interpolated the bands from 305 irreducible k-points. The sums over the Fermi surface are at 300 K, without spin–orbit coupling. The plasma frequency is Drude's, unscreened. All electrons are taken to have one mean free path λ, which isn't calculated. Correlations that make electrons heavier are left out.", "These are the figures of the magnetic order that is given, and can change much with that order."], "caution": "The crystal's structure or ground state is in some doubt; see the notes after the results.", "values": {"plasma_frequency_eV": 1.25, "rms_fermi_velocity_1e5_m_per_s": 2.21, "resistivity_times_mean_free_path_1e-16_ohm_m2": 75.8, "lowest_plasma_frequency_eV": 0.94, "highest_plasma_frequency_eV": 1.51, "resistivity_times_mean_free_path_along_best_axis_1e-16_ohm_m2": 51.8, "resistivity_times_mean_free_path_along_worst_axis_1e-16_ohm_m2": 115}, "structure": {"cell": {"a": 4.491, "b": 19.009, "c": 21.389}, "sites": [["Ba", "2a", 0, 0, 0], ["Ba", "4h", 0, 0.2606, 0.5], ["Ba", "8l", 0, 0.1066, 0.3537], ["Ba", "8l", 0, 0.1901, 0.1714], ["Sr", "2d", 0.5, 0, 0.5], ["Sr", "4j", 0.5, 0, 0.1976]], "relaxed_in": "r²SCAN", "starting_structure": "a calculated one from the Alexandria database"}, "ground_state": {"method": "r²SCAN", "program": "dft", "energy_above_hull_meV_per_atom": 37, "magnetic_order": "ferromagnetic"}, "notes_on_the_results": {"notes": ["The plasma frequency is 1.51 eV along a, 1.24 along c and 0.94 along b, with a root mean square of 1.25.", "The resistivity times λ is 51.8 × 10⁻¹⁶ Ω m² along a, 86.1 along c and 115 along b, with a harmonic mean of 75.8.", "The mean plasma frequency is 0.94 eV for the majority spin and 0.83 eV for the minority spin, which add in squares. In these sums the two spins have 0.37 and 0.43 states per eV and atom, with root-mean-square velocities of 2.44 and 1.99 × 10⁵ m/s. With one relaxation time, the current's spin polarisation is 13%, in favour of the majority spin.", "The remaining notes are on the crystal's structure and ground state.", "DFT often gives a metal weak moments that the real one lacks, so this one's may not be real."]}, "run_times": {"this_property": ["r²SCAN single point with band energies, 7 runs (14 atoms, 144 k-points, spin-polarised): from 1.7 min (bands at 25 k-points) to 3.6 min (bands at 320 k-points) on 16 vCPUs (AMD EPYC), summing to 19 min.", "BoltzTraP2, band interpolation and Boltzmann transport, 4 runs (14 atoms, 28 bands): from 3 s (48 irreducible k-points) to 5 s (305 irreducible k-points) on 4 vCPUs (AMD EPYC), summing to 16 s.", "Together these used 5.1 vCPU-hours."]}}